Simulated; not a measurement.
{"formula": "Mn9Al2Si8O24(OH)8", "space_group": "P-1", "property": "relaxed structure and formation energy", "method": {"name": "r²SCAN+U (U = 1.7 eV on Mn)", "program": "dft", "known_error": "On oxides and halides with a U in our tests, it missed measured formation enthalpies by 0.03 eV per atom and volumes by 1% on average. Its competing phases and elements may have used any of our builds. Put on one zero, their energies agreed within 0.13 meV per atom in nine of ten, but about one magnetic run in fifty ended in another state."}, "notes": ["The hull is built from a list of measured and predicted phases of these elements, in the same method. Most of those were relaxed by a learned potential and then loosely by DFT, which in a few left the potential's cell as it was.", "The energies of the metals with a U, and of O₂, F₂ and Cl₂, each have a shift that is fitted to measured formation enthalpies.", "A label such as Mn1 counts that element's sites, in the structure's order.", "Our list of phases has no other structure of this formula, so none was compared.", "In our tests on oxides of divalent Mn or Ni, the gap in r²SCAN with a U was mostly too narrow, by up to 1.8 eV.", "r²SCAN+U can choose the wrong magnetic order, or give one to a crystal that really has none."], "caution": "Some of these results are doubtful; see the notes after them.", "structure": {"cell": {"a": 7.641, "b": 8.347, "c": 10.38, "alpha": 104.15, "beta": 104.57, "gamma": 93.93}, "sites": [["Mn", "1a", 0, 0, 0], ["Mn", "2i", 0.1203, 0.1635, 0.5568], ["Mn", "2i", 0.1394, 0.3904, 0.0718], ["Mn", "2i", 0.4195, 0.1645, 0.2015], ["Mn", "2i", 0.446, 0.4289, 0.7262], ["Al", "2i", 0.267, 0.7794, 0.1316], ["H", "2i", 0.0221, 0.3254, 0.8074], ["H", "2i", 0.1362, 0.9891, 0.2705], ["H", "2i", 0.3891, 0.5739, 0.9895], ["H", "2i", 0.5007, 0.0159, 0.6264], ["Si", "2i", 0.1797, 0.7429, 0.7991], ["Si", "2i", 0.2062, 0.4321, 0.398], ["Si", "2i", 0.3024, 0.8098, 0.4523], ["Si", "2i", 0.3137, 0.1141, 0.8575], ["O", "2i", 0.011, 0.6284, 0.6754], ["O", "2i", 0.0543, 0.6381, 0.1323], ["O", "2i", 0.1214, 0.7674, 0.9436], ["O", "2i", 0.1396, 0.9252, 0.4421], ["O", "2i", 0.1766, 0.9829, 0.1883], ["O", "2i", 0.1995, 0.9267, 0.7695], ["O", "2i", 0.2275, 0.6322, 0.4673], ["O", "2i", 0.2472, 0.1652, 0.9983], ["O", "2i", 0.2552, 0.2422, 0.7638], ["O", "2i", 0.2734, 0.3442, 0.5199], ["O", "2i", 0.3133, 0.3958, 0.2791], ["O", "2i", 0.3555, 0.5761, 0.0738], ["O", "2i", 0.3651, 0.6622, 0.8054], ["O", "2i", 0.3851, 0.7872, 0.3204], ["O", "2i", 0.4661, 0.8932, 0.5967], ["O", "2i", 0.471, 0.9053, 0.1162]], "relaxed_in": "r²SCAN+U (U = 1.7 eV on Mn)", "before_relaxation": {"source": "a measured one from the Crystallography Open Database", "space_group": "P-1", "cell": {"a": 7.629, "b": 8.337, "c": 10.367, "alpha": 104.18, "beta": 104.46, "gamma": 93.81}, "sites": [["Mn", "1a", 0, 0, 0], ["Mn", "2i", 0.1206, 0.1646, 0.5571], ["Mn", "2i", 0.1392, 0.3915, 0.0715], ["Mn", "2i", 0.4197, 0.1638, 0.2012], ["Mn", "2i", 0.4476, 0.4302, 0.7266], ["Al", "2i", 0.2668, 0.779, 0.1314], ["H", "2i", 0.001, 0.33, 0.791], ["H", "2i", 0.134, 0.965, 0.265], ["H", "2i", 0.382, 0.576, 0.987], ["H", "2i", 0.496, 0.012, 0.62], ["Si", "2i", 0.1789, 0.7441, 0.7987], ["Si", "2i", 0.2056, 0.4317, 0.3981], ["Si", "2i", 0.3012, 0.809, 0.452], ["Si", "2i", 0.3139, 0.1155, 0.858], ["O", "2i", 0.0106, 0.6318, 0.6741], ["O", "2i", 0.0535, 0.6374, 0.132], ["O", "2i", 0.1195, 0.767, 0.9429], ["O", "2i", 0.1389, 0.925, 0.4427], ["O", "2i", 0.1758, 0.9832, 0.1875], ["O", "2i", 0.1998, 0.9284, 0.7701], ["O", "2i", 0.2233, 0.6322, 0.4652], ["O", "2i", 0.2474, 0.1671, 0.9991], ["O", "2i", 0.256, 0.2433, 0.7643], ["O", "2i", 0.2737, 0.3449, 0.5198], ["O", "2i", 0.312, 0.3956, 0.2788], ["O", "2i", 0.3552, 0.5753, 0.0735], ["O", "2i", 0.3642, 0.663, 0.8047], ["O", "2i", 0.3839, 0.7862, 0.32], ["O", "2i", 0.4652, 0.8906, 0.5957], ["O", "2i", 0.4706, 0.9047, 0.1155]]}}, "values": {"formation_energy_eV_per_atom": -2.437, "energy_above_hull_meV_per_atom": 0, "band_gap_eV": 3.28, "gap_is_direct": false, "least_direct_gap_eV": 3.33, "density_g_per_cm3": 3.49, "volume_Å3_per_atom": 10.43, "magnetic_order": "ferrimagnetic", "kind_of_order_is_decided_in_this_method": false, "net_moment_μB_per_formula_unit": 5.0, "dimensions_of_bonding": 3, "is_polar": false, "nearest_neighbours_Å": {"H–O": 0.97, "Si–O": 1.6, "Al–O": 1.88, "Mn–O": 2.01}, "neighbours": {"Mn1, Mn3, Mn4 and Mn5": "6 O at 2.12 to 2.31 Å [MnO₆ octahedron, angles 71 to 109°]", "Mn2": "4 O at 2.01 to 2.09 Å [MnO₄, with angles of 89 to 146°]", "Al": "6 O at 1.88 to 1.96 Å [AlO₆ octahedron, angles 83 to 95°]", "H1 and H3": "1 O at 0.97 Å, facing 1 O at 2.07 to 2.18 Å (O–H···O 150 to 154°)", "H2": "1 O at 0.97 Å, facing 1 O at 1.97 Å (O–H···O 152°)", "H4": "1 O at 0.99 Å, facing 1 O at 1.70 Å (O–H···O 165°)", "Si1, Si2, Si3 and Si4": "4 O at 1.60 to 1.66 Å [SiO₄ tetrahedron, angles 105 to 115°]", "O1, O6 and O7": "2 Si at 1.61 to 1.66 Å (136 to 152° apart)", "O2, O5 and O12": "1 H at 0.97 Å, 1 Al at 1.89 to 1.94 Å and 2 Mn at 2.12 to 2.27 Å", "O3": "1 Si at 1.64 Å, 1 Al at 1.96 Å (Si–O–Al 131°) and 2 Mn at 2.22 and 2.26 Å", "O4, O9, O10 and O13": "1 Si at 1.60 to 1.63 Å and 2 Mn at 2.01 to 2.23 Å", "O8 and O11": "1 Si at 1.63 to 1.64 Å and 3 Mn at 2.15 to 2.29 Å", "O14 and O16": "1 Si at 1.62 Å, 1 Al at 1.88 to 1.92 Å (Si–O–Al 130 to 134°) and 1 Mn at 2.23 to 2.31 Å", "O15": "1 H at 0.99 Å, 1 Si at 1.65 Å and 1 Mn at 2.24 Å (Si–O–Mn 138°)"}, "shortest_distances_of_other_pairs_Å": {"Mn–Mn": 2.98, "Si–Si": 3.06, "Mn–Si": 3.11, "Mn–Al": 3.12, "Al–Si": 3.22}, "lowest_mixture_of_other_formulas": [{"formula": "Mn2SiO3(OH)2·H2O", "space_group": "Pca2_1", "share_of_atoms": 0.441, "formation_energy_eV_per_atom": -1.875, "structure_is_from": "the Materials Project"}, {"formula": "Mn3Al2Si3O12", "space_group": "Ia-3d", "share_of_atoms": 0.339, "formation_energy_eV_per_atom": -2.903, "structure_is_from": "the Materials Project"}, {"formula": "MnSiO3", "space_group": "P-1", "share_of_atoms": 0.17, "formation_energy_eV_per_atom": -2.711, "structure_is_from": "the Materials Project"}, {"formula": "SiO2", "space_group": "P3_221", "share_of_atoms": 0.051, "formation_energy_eV_per_atom": -3.12, "structure_is_from": "the Materials Project"}], "energy_above_that_mixture_meV_per_atom": -9}, "measured": ["Measured at an unlisted temperature: a = 7.629 Å, b = 8.337 Å, c = 10.367 Å, α = 104.18°, β = 104.46° and γ = 93.81° (Burns and Hawthorne, The Canadian Mineralogist 31, 321, 1993; COD 9004265). The relaxed volume is 0.3% larger. In the measured cell, the relaxed fractional coordinates put every atom but H within 0.04 Å of its measured place, and every H within 0.22 Å. A measured place of H is often rough, above all where it was found with X-rays, which hardly see H and put it too near the atom that it is bonded to.", "Measured: density 3.48 g/cm³ (akatoreite, measured specific gravity).", "Measured: volume 10.39 Å³/atom (diffraction)."], "notes_on_the_results": {"notes": ["DFT reaches this structure both by itself and after a learned potential has taken the relaxation's first steps. No distortion of lower symmetry was looked for, except any that an order of spins or orbitals brings, so the crystal may be unstable against one.", "Through its 4 to 6 O, each Mn shares edges with 2 to 4 Mn and 0 to 2 Al, and corners with 3 to 5 Si. Through its 6 O, Al shares edges with 5 Mn, and corners with 3 Si. Through its 4 O, each Si shares corners with 4 to 6 Mn, 0 to 1 Al and 1 to 2 Si (Si–O–Si 136 to 152°).", "The formation energy is relative to Mn's fitted energy, fcc Al, H₂ molecules, diamond Si and O₂'s fitted energy.", "The relaxed crystal is itself among the listed phases, one from the Materials Project, and the Materials Project or the COD lists a sample in its space group.", "The magnetic order is undecided, since the lowest states are too close to rank with confidence.", "Occupations of the d shells' natural orbitals, out of 1 for each spin, with U = 1.7 eV on Mn: Mn1, majority 1.00 × 3, 0.99 × 2 and minority 0.10, 0.08, 0.02 × 3; Mn2, majority 1.00 × 2, 0.99 × 2, 0.98 and minority 0.09, 0.07, 0.05, 0.04, 0.03; Mn3, majority 1.00 × 3, 0.99 × 2 and minority 0.09, 0.08, 0.03, 0.02 × 2; Mn4, majority 1.00 × 3, 0.99 × 2 and minority 0.08 × 2, 0.02 × 3. Other sites are left out.", "The band gap is indirect, from the zone-boundary point k = (0.5, −0.5, 0) to Γ. Both edges of the gap belong to the majority spin. The least direct gap within one spin lies at Γ. Here k is in the reciprocal axes of the conventional cell."]}, "run_times": {"relaxation_and_ground_state": ["The learned potential PET-OMat, first guess at the structure, which DFT may not use (59 atoms): 20 s on 4 vCPUs (AMD EPYC).", "r²SCAN+U single point, 63 runs (spin-polarised): from 10 s (59 atoms, 12 k-points, light settings) to 2.3 min (59 atoms, 96 k-points) on 16 vCPUs (AMD EPYC), summing to 25 min.", "r²SCAN+U relaxation, 5 runs (spin-polarised): from 28 s (59 atoms, 12 k-points, 6 steps) to 6.5 min (118 atoms, 48 k-points, 6 steps) on 16 vCPUs (AMD EPYC), summing to 13 min.", "r²SCAN+U single point with band energies, 2 runs (59 atoms, 96 k-points, spin-polarised): 2.8 min (bands at 29 k-points) and 3.8 min (bands at 76 k-points) on 16 vCPUs (AMD EPYC).", "Together these used 12 vCPU-hours."]}}